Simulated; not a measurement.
{"formula": "CsKPuBr6", "space_group": "P-31c", "property": "effective masses", "method": {"name": "r²SCAN+rVV10 without spin–orbit coupling or phonons, as the bare bands' conductivity masses, averaged over each edge's carriers at 300 K", "program": "The DFT code and BoltzTraP2 26.3.1"}, "notes": ["A carrier's mass is the harmonic mean over directions.", "The distance to the next band is the least at one k-point, among the states within 0.1 eV of the edge.", "The masses are averaged over magnetic domains.", "A density-of-states mass is that of one band with both spins which would hold as many carriers.", "The moments are held in their order, which a real crystal may have lost at 300 K. Another order, even of nearly the same energy, can halve or double a heavy mass.", "Values are capped at 50 mₑ. A heavier mass is only rough, and the interpolation's noise can make it far too light.", "In reality an actinide's 5f bands are much changed by spin–orbit coupling and by correlation, which are left out, so the figures for any edge that is made of them are only a rough guide.", "Coordinates of k are in the reciprocal axes of the conventional cell.", "The remaining notes are on the crystal's structure and ground state.", "A partly filled 5f shell has several states in r²SCAN, and a calculation can end in one that is up to 0.1 eV per atom above the lowest, with another gap and another ranking of the magnetic orders.", "r²SCAN puts the filled 5f levels of plutonium too high and the empty ones too low, so the real gap may be much wider than r²SCAN's, as it was by 1.5 to 2 eV in our tests of three dioxides.", "r²SCAN+rVV10 can choose the wrong magnetic order, or give one to a crystal that really has none."], "caution": "Some of these results are doubtful; see the notes after them.", "values": {"electron_mass_mₑ": "over 50", "electron_masses_by_direction_mₑ": {"in the ab plane": "over 50", "along c": "over 50"}, "electron_density_of_states_mass_mₑ": 15, "effective_density_of_conduction_states_at_300_K_per_cm3": 1.4e+21, "conduction_bottom_at": "M", "distance_to_the_next_conduction_band_of_its_spin_eV": 0.0, "distance_to_the_conduction_bottom_of_the_other_spin_eV": 1.12, "hole_mass_mₑ": 6.5, "hole_masses_by_direction_mₑ": {"in the ab plane": 11, "along c": 3.6}, "hole_density_of_states_mass_mₑ": 4.3, "effective_density_of_valence_states_at_300_K_per_cm3": 2.2e+20, "valence_top_at": "Γ", "distance_to_the_next_valence_band_of_its_spin_eV": 0.0, "distance_to_the_valence_top_of_the_other_spin_eV": 0.33}, "structure": {"cell": {"a": 8.146, "c": 13.278}, "sites": [["Cs", "2b", 0, 0, 0], ["K", "2c", "1/3", "2/3", 0.25], ["Pu", "2d", "2/3", "1/3", 0.25], ["Br", "12i", 0.0462, 0.3998, 0.6306]], "relaxed_in": "r²SCAN+rVV10", "starting_structure": "a calculated one from the Alexandria database"}, "ground_state": {"method": "r²SCAN+rVV10", "program": "dft", "energy_above_hull_meV_per_atom": 75, "magnetic_order": "ferromagnetic", "kind_of_order_is_decided_in_this_method": false}, "notes_on_the_results": {"notes": ["Electrons, whose edge lies at M: 85 mₑ in the ab plane and 170 along c, with a harmonic mean of 100. Their density-of-states mass, that of one band with both spins which would hold as many carriers as all their valleys do, is 14.7 mₑ. At the edge's own wavevector, the next band of its spin lies 0.01 eV higher. Among the states within 0.1 eV of the edge, that vertical distance falls to zero. The other spin's edge lies about 1.12 eV higher.", "HSE06 puts the valence top near k = (0.67, −0.33, 0.33), so the holes' masses may differ from these.", "The gap of these bands, 1.06 eV, is well under HSE06's, 2.26, so their edges may be other states than the real ones, or have other shapes.", "The remaining notes are on the crystal's structure and ground state.", "The ground state's moments on plutonium are the spins alone, without the orbital moments that spin–orbit coupling brings. The real moments on plutonium, and their order, may be quite different, or they may vanish.", "The magnetic order is undecided, since the lowest states are too close to rank with confidence.", "The gap depends on the order: in r²SCAN+rVV10 and on the same k-points, another state, with opposed spins and no net moment, has a gap that is 0.07 eV wider.", "A distortion to a lower symmetry strains the crystal by up to 2.2% and shifts atoms by up to 0.06 Å, which is averaged out in the structure that is given.", "The magnetic order is in doubt, since the runs that ranked the orders may have filled the orbitals differently."], "on_the_method": {"known_error": "We have no test on magnets or on bands as narrow as its electrons' and holes', whose masses depend strongly on the functional, and whose real carriers often hop as small polarons."}}, "run_times": {"this_property": ["r²SCAN+rVV10 single point with band energies, 6 runs (18 atoms, 48 k-points, spin-polarised): from 65 s (bands at 41 k-points) to 7.5 min (bands at 320 k-points) on 16 vCPUs, summing to 18 min.", "BoltzTraP2, band interpolation and Boltzmann transport (18 atoms, 21 bands, 171 irreducible k-points): 4 s on 4 vCPUs (AMD EPYC).", "Together these used 4.9 vCPU-hours."]}}